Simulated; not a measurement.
{"formula": "RbNaTiBr6", "space_group": "P312", "property": "electric field gradients and quadrupole couplings", "method": {"name": "r²SCAN+rVV10", "program": "dft", "known_error": "In our tests on 74 crystals, 83 quadrupole couplings of various elements lay typically 10% from the measured ones, and within 25% four times in five, though small ones can be far off."}, "notes": ["The gradients are for atoms at rest. Vzz is the tensor's principal value of largest size. A coupling is the size of eQVzz/h, for the isotope's tabulated quadrupole moment Q (Stone, IAEA, INDC(NDS)-0833, 2021).", "The remaining notes are on the crystal's structure and ground state.", "The gap of a halide in r²SCAN+rVV10 is typically 25 to 35% too narrow, by our tests."], "structure": {"cell": {"a": 7.176, "c": 6.987}, "sites": [["Rb", "1a", 0, 0, 0], ["Na", "1d", "1/3", "2/3", 0.5], ["Ti", "1f", "2/3", "1/3", 0.5], ["Br", "6l", 0.3921, 0.0401, 0.711]], "relaxed_in": "r²SCAN+rVV10", "starting_structure": "a calculated one from the Alexandria database"}, "values": {"sites": {"Rb": {"Vzz_1e21_V_per_m2": -1.11, "asymmetry": 0.0, "isotope": "87Rb", "quadrupole_coupling_size_MHz": 3.59, "highest_NQR_line_MHz": 1.8}, "Na": {"Vzz_1e21_V_per_m2": 0.25, "asymmetry": 0.0, "isotope": "23Na", "quadrupole_coupling_size_MHz": 0.619, "highest_NQR_line_MHz": 0.31}, "Ti": {"Vzz_1e21_V_per_m2": -0.35, "asymmetry": 0.0, "isotope": "49Ti", "quadrupole_coupling_size_MHz": 2.08, "highest_NQR_line_MHz": 0.446}, "Br": {"Vzz_1e21_V_per_m2": 20.8, "asymmetry": 0.07, "Vzz_axis": "towards a neighbouring Ti", "isotope": "79Br", "quadrupole_coupling_size_MHz": 155, "highest_NQR_line_MHz": 77.7}}}, "ground_state": {"method": "r²SCAN+rVV10", "program": "dft", "energy_above_hull_meV_per_atom": 68, "magnetic_order": "none"}, "notes_on_the_results": {"notes": ["Among the atoms of Br, Vzz lies along 6 different directions.", "By Löwdin's projections, Br's p orbital along the axis of Vzz holds 1.70 electrons, and the two across it 1.89 each on average. These counts move charge from anions to cations, so they compare only between sites with like neighbours, and to about 0.03 electron. In our tests an imbalance of under 0.2 electron followed the gradient poorly."]}, "run_times": {"this_property": ["r²SCAN+rVV10 single point with electric field gradients (9 atoms, 150 k-points): 44 s on 4 vCPUs (Intel Xeon).", "r²SCAN+rVV10 single point (9 atoms, 150 k-points): 48 s on 4 vCPUs (Intel Xeon).", "Together these used 6.1 vCPU-minutes."]}}